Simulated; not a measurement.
{"formula": "Nd2MgPtO6", "space_group": "P2_1/c", "property": "orbital make-up of the electronic states", "method": {"name": "r²SCAN, with Löwdin's projections of the states", "program": "our DFT code", "known_error": "In our tests on 61 crystals, our DFT code and VASP agreed within 0.05 eV on a centre and 1 point on a share nine times in ten, but another choice of orbitals often changes a share by 10 to 60% of itself, and typically moves a centre by 0.1 eV, or by 0.3 for an early metal's d and 0.7 for a metal's p."}, "notes": ["Our DFT code projects the states on free atoms' orbitals, made orthogonal by Löwdin's method, and our own script averages over energy, so counts and shares are approximate.", "A shell's centre is the mean energy of the middle 80% of its filled states, over all its element's atoms, and its marks are the means around their 10% and 90% points. Its count includes its share of the bonds, so a formally empty shell has one too.", "What a shell has below the lowest energy that is counted, as in the 2s bands of N, O and F, is left out, so its count can be short.", "Energies are from the valence-band top, and states are counted down to −12 eV. A shell may have gaps between its marks, so its centre is a mean and needn't be a level. Weight in a distant band can pull a mark far out, and the centre too.", "The shares of the highest filled and the lowest empty state are means over any states that are degenerate with them. Those within 0.3 eV can differ, since a flatter band nearby can outweigh that state.", "The rest of the states lies in shells that aren't named, such as most elements' outer s, or in no orbital, as between the atoms. Most metals' empty p shells aren't projected on, so their neighbours' counts and shares take in part of that weight.", "The d shell of Nd is wide enough to take in part of the neighbours' states, so its weight in the filled states can be too high.", "These states are calculated without spin–orbit coupling, which would split Pt 5d.", "The remaining notes are on the crystal's structure and ground state.", "Nd is calculated as trivalent, with its 4f electrons held in the core, so their moment and levels are left out. Its PAW file is pslibrary's, regenerated with an added f projector that was set by agreement with VASP.", "The gap in r²SCAN is usually too narrow, but the 4f levels that are left out, above all Pr's and Tb's, can really lie inside a wide gap, and make the real one narrower still.", "With spin–orbit coupling a gap in r²SCAN is usually too narrow, so it needn't be nearer the real one than the gap without.", "The ground state's values with spin–orbit coupling are our DFT code's without it, plus the changes that VASP finds in r²SCAN, since our DFT code can't add it with our PAW files that hold 4f electrons in the core."], "caution": "The crystal's structure or ground state is in some doubt; see the notes after the results.", "values": {"filled_shells": {"Nd 5d": {"electrons_per_atom": 1.2, "centre_eV": -3.5, "lower_mark_eV": -5.8, "upper_mark_eV": -1.3}, "Pt 5d": {"electrons_per_atom": 7.6, "centre_eV": -3.78, "lower_mark_eV": -6.1, "upper_mark_eV": -0.4}, "O 2p": {"electrons_per_atom": 5.0, "centre_eV": -3.05, "lower_mark_eV": -5.7, "upper_mark_eV": -1.0}}, "shares_within_0.3_eV_of_the_valence_band_top_percent": {"O 2p": 57, "Pt 5d": 38, "Nd 5d": 3, "the rest": 2}, "shares_within_0.3_eV_of_the_conduction_band_bottom_percent": {"Pt 5d": 46, "O 2p": 36, "Nd 5d": 6, "the rest": 12}, "shares_of_the_highest_filled_state_percent": {"O 2p": 59, "Pt 5d": 38, "Nd 5d": 2, "the rest": 2}, "shares_of_the_lowest_empty_state_percent": {"Pt 5d": 46, "O 2p": 33, "Nd 5d": 5, "the rest": 15}}, "structure": {"cell": {"a": 5.471, "b": 5.693, "c": 9.537, "beta": 124.86}, "sites": [["Nd", "4e", 0.265, 0.0596, 0.7496], ["Mg", "2a", 0, 0, 0], ["Pt", "2d", 0.5, 0, 0.5], ["O", "4e", 0.1575, 0.0272, 0.2517], ["O", "4e", 0.2522, 0.7019, 0.0491], ["O", "4e", 0.3524, 0.2062, 0.0498]], "relaxed_in": "r²SCAN", "starting_structure": "a calculated one from the Materials Project"}, "ground_state": {"method": "r²SCAN", "program": "our DFT code", "energy_above_hull_meV_per_atom": 0, "magnetic_order_without_4f_moments": "none"}, "notes_on_the_results": {"notes": ["The remaining notes are on the crystal's structure and ground state.", "The ground state's band edges weren't searched for again with spin–orbit coupling, so its gap with that may be too wide."]}, "run_times": {"this_property": ["Our DFT code, r²SCAN single point with density of states (20 atoms, 100 k-points, 700-point k-mesh for the density of states): 47 s on 16 vCPUs (Intel Xeon)."]}}